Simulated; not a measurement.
{"formula": "Rb6BrCl5", "space_group": "C2/m", "property": "band gap", "method": {"name": "HSE06, without phonons or spin–orbit coupling, but for the values that name the coupling", "program": "dft"}, "notes": ["The change that spin–orbit coupling makes to the gap is from HSE06 made self-consistent with it."], "values": {"band_gap_eV": 6.03, "gap_type": "direct", "valence_top_at": "Γ", "conduction_bottom_at": "Γ", "least_direct_gap_eV": 6.03, "band_gap_with_spin_orbit_eV": 5.91, "least_direct_gap_with_spin_orbit_eV": 5.91}, "structure": {"cell": {"a": 8.083, "b": 13.996, "c": 8.08, "beta": 109.49}, "sites": [["Rb", "4i", 0.2564, 0, 0.7461], ["Rb", "8j", 0.2447, 0.3294, 0.746], ["Br", "2a", 0, 0, 0], ["Cl", "2d", 0, 0.5, 0.5], ["Cl", "4g", 0, 0.333, 0], ["Cl", "4h", 0, 0.1645, 0.5]], "relaxed_in": "r²SCAN+rVV10", "starting_structure": "a calculated one from the Alexandria database"}, "ground_state": {"method": "r²SCAN+rVV10", "program": "dft", "energy_above_hull_meV_per_atom": 7, "band_gap_eV": 5.29, "magnetic_order": "none"}, "notes_on_the_results": {"on_the_method": {"known_error": "In our tests on 19 halides to which it gave over 6 eV, HSE06 was 2 eV narrower than the measured gap on average."}}, "run_times": {"this_property": ["HSE06 single point with band energies, 2 runs (12 atoms): 13 s (8 k-points, bands at 4 k-points) and 30 s (18 k-points, bands at 5 k-points) on 16 vCPUs (Intel Xeon).", "r²SCAN+SOC single point with band energies (12 atoms, 20 k-points, with a search for the band edges over many further k-points): 7 s on 16 vCPUs (AMD EPYC).", "HSE06+SOC single point (12 atoms, 8 k-points): 37 s on 16 vCPUs (Intel Xeon).", "r²SCAN single point, 2 runs (12 atoms): 11 s (3×3×3 k-mesh) and 22 s (96 k-points) on 4 vCPUs (Intel Xeon).", "r²SCAN single point with band energies (12 atoms, 3×3×3 k-mesh, bands at 75 k-points): 7 s on 16 vCPUs (AMD EPYC).", "r²SCAN single point with band energies (12 atoms, 3×3×3 k-mesh, bands at 5 k-points): 10 s on 4 vCPUs (Intel Xeon).", "Together these used 28 vCPU-minutes."]}}